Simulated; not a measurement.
{"formula": "Sr2Ag4Zn3", "space_group": "Fmmm", "property": "plasma frequency and Fermi velocity", "method": {"name": "r²SCAN", "program": "The DFT code and BoltzTraP2 26.3.1", "known_error": "In our tests on 28 metals, its plasma frequencies missed the measured ones by 13% in the median and were mostly too high, most of all in the magnets Fe and FeSn, at 1.7 and 2.6 times the measured."}, "notes": ["BoltzTraP2 interpolated the bands from 3780 irreducible k-points. The sums over the Fermi surface are at 300 K, without spin–orbit coupling. The plasma frequency is Drude's, unscreened. All electrons are taken to have one mean free path λ, which isn't calculated. Correlations that make electrons heavier are left out."], "structure": {"cell": {"a": 5.474, "b": 9.847, "c": 14.095}, "sites": [["Sr", "8i", 0, 0, 0.3604], ["Ag", "16m", 0, 0.1789, 0.1624], ["Zn", "4a", 0, 0, 0], ["Zn", "8e", 0.25, 0.25, 0]], "relaxed_in": "r²SCAN", "starting_structure": "a calculated one from the Alexandria database"}, "values": {"plasma_frequency_eV": 4.75, "rms_fermi_velocity_1e5_m_per_s": 6.29, "resistivity_times_mean_free_path_1e-16_ohm_m2": 15.3, "lowest_plasma_frequency_eV": 4.52, "highest_plasma_frequency_eV": 5.14, "resistivity_times_mean_free_path_along_best_axis_1e-16_ohm_m2": 13.8, "resistivity_times_mean_free_path_along_worst_axis_1e-16_ohm_m2": 16.3}, "ground_state": {"method": "r²SCAN", "program": "dft", "energy_above_hull_meV_per_atom": 78, "magnetic_order": "none"}, "notes_on_the_results": {"notes": ["The plasma frequency is 5.14 eV along c, 4.57 along a and 4.52 along b, with a root mean square of 4.75. On their own k-mesh, these sums have 0.46 states per eV and atom at the Fermi level.", "The resistivity times λ is 13.8 × 10⁻¹⁶ Ω m² along c, 16.2 along a and 16.3 along b, with a harmonic mean of 15.3."]}, "run_times": {"this_property": ["r²SCAN single point with band energies, 11 runs (9 atoms, 240 k-points): from 6 s (bands at 90 k-points) to 32 s (bands at 1,323 k-points) on 16 vCPUs (AMD EPYC), summing to 3.9 min.", "BoltzTraP2, band interpolation and Boltzmann transport, 4 runs (9 atoms, 6 bands): from 7 s (90 irreducible k-points) to 18 s (1,323 irreducible k-points) on 4 vCPUs (AMD EPYC), summing to 48 s.", "BoltzTraP2, band interpolation and Boltzmann transport (9 atoms, 6 bands, 3,780 irreducible k-points): 82 s on 32 vCPUs (AMD EPYC).", "Together these used 1.8 vCPU-hours."]}}